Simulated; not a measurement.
{"step": "Ir(chd)* → Ir* + chd*", "abbreviations": {"chd": "1,3-cyclohexadiene, C6H8"}, "face": "Ir(211)", "about": "Part of a network of reactions for the thermal atomic layer deposition of Ir on itself. The slab was cut from the crystal at rev-vdW-DF2's lattice (a = 3.859 Å), and is 8.5 Å thick, with its lowest 50% of atoms held. It has (111) terraces three atoms wide, between (100) steps. In rev-vdW-DF2's tests of this slab with Cl, CO and an adatom, a finer k-mesh than the energies' moved an energy of adsorption by up to 0.008 eV (0.4%), a wider cell (where the site was the same) by 0.009 eV (0.5%), and more held layers by 0.02 eV (1.2%), where the percentages are of those energies' mean size.", "method": "Plane-wave PAW DFT in our DFT code. rev-vdW-DF2 made the structures and vibrations, from starts that learned potentials proposed, and r²SCAN+rVV10, optB88-vdW and RPBE are single points on those structures. optB88-vdW is close kin to rev-vdW-DF2, so their agreement shows little, and RPBE has no dispersion, so it binds large fragments too weakly. A star marks what is adsorbed. Each fragment is alone in its cell on a clean face, where a film that grows is crowded and rough. Energies are electronic, with no zero-point energy unless they say so. The slab is Ir72, with its lowest 36 atoms held, in a cell of 1.09 nm² by 25 Å, with a dipole correction. Its k-mesh is 2×2 shifted for structures and 3×3 shifted for energies, which are extrapolated from a Gaussian smearing of 0.2 eV. Each energy had a search for lower electronic states. rev-vdW-DF2's also tested for a magnet, and the other methods have spin only where it found one. Wavenumbers are with the slab held still, so by the reduced mass the stretch of a bond to one of its atoms is too low, by up to about half where that atom is much the lighter. Reactants and products are each at their lowest found, and apart, from runs that aren't among those timed here. Atoms count as bonded within 1.22 times the sum of their covalent radii plus 0.1 Å, and hollows of different stacking aren't told apart.", "search": "The learned potential PET-MAD began 64 scans, and refined the lowest, which it also tried at 24 other places. Another learned potential climbed from 32 copies of the lowest tops. A second search began from a low pose of Ir(chd)* that DFT had relaxed. DFT tried 3 of the lowest paths, and a lower one may exist. Moves between sites and conformers are taken to be faster than the step. One calculator jumped between all these structures, which is the likely cause of any warning on its trajectory's energy.", "known_errors": ["Against 15 barriers of small molecules on Ru, Rh, Ir and NiAl, derived from measurements (three are those of functionals that match molecular beams, one of them RPBE), the mean absolute error was 0.41 eV (46% of the mean size) in rev-vdW-DF2, 0.50 (55%) in r²SCAN+rVV10, 0.35 (39%) in optB88-vdW and 0.16 (18%) in RPBE. On average rev-vdW-DF2 put the 7 from the gas 0.56 eV (77%) too low, the 5 splittings on the surface 0.29 eV (31%) too low and the 3 recombinations 0.28 eV (22%) too high. In rev-vdW-DF2, 29 differences between them of over 0.2 eV (0.87 on average) were 58% off, and 86% had the right sign. So rev-vdW-DF2 missed our pass mark (0.2 eV and 25%, with differences under 50% off and 85% right in sign). RPBE met it. Trends between faces are barely tested. No measured case had a halogen, a precursor or a large ligand, or was on Mo or a silicide.", "In all 26 whole reactions that were checked against tabulated enthalpies (of metal halides, carbonyls and RuO₄), all four methods put the way from the gaseous precursor to the film too far uphill, by a mean 1.6 to 1.9 eV a molecule (47% to 57% of the mean size). Their spread doesn't show this error, and how it's shared among the steps is unknown.", "A random 162 steps were searched again on PET-MAD alone, about three times as hard and from another seed. In rev-vdW-DF2 its top was over 0.1 eV lower (about 14% of a typical barrier) in 24, and that much higher in 11. Only 10 of the lower ones were converged saddles that lead to the products, and those were at most 0.5 eV lower.", "As a test of the program alone, VASP made r²SCAN+rVV10 single points on the same structures for 1099 steps of smaller fragments without spin. Its barriers differed from our DFT code's by a mean 0.004 eV (0.6% of their mean size), and by at most 0.03."], "outcome": "The top is a saddle that was converged on DFT's forces, with a negative curvature along its mode. DFT relaxations from its two sides gave the structures before and after it. Those could stop at 0.05 eV/Å, so either may be a shelf and no true minimum. The saddle's mode hardly changes the reacting Ir–C distance, so it's mainly another motion, such as a turn, a slide or an approach to the slab.", "top_above_the_reactants_eV": {"rev-vdW-DF2": 0.96, "r²SCAN+rVV10": 1.0, "optB88-vdW": 0.97, "RPBE": 0.96, "range": "0.04 eV, 4% of their mean size (0.04 eV without RPBE)"}, "reaction_energy_eV": {"rev-vdW-DF2": -0.1, "r²SCAN+rVV10": -0.14, "optB88-vdW": -0.1, "RPBE": -0.21, "range": "0.11 eV, 80% of their mean size (0.04 eV without RPBE)", "signs": "agree"}, "rates": {"about": "By transition-state theory, at kT/h over the highest in free energy of the top and the two sides, with no tunnelling, diffusion or count of equivalent paths. Where two fragments meet, a constant is per site, and is to be multiplied by both coverages. The adsorbate's atoms vibrate harmonically on a rigid slab, with imaginary modes and those under 50 cm⁻¹ raised to that, which understates the entropy of what is loosely bound.", "°C": [200, 300, 400], "forward": {"rev-vdW-DF2_zero_point_change_to_the_top_eV": 0.03, "rev-vdW-DF2_prefactor_over_the_top_at_300_°C_per_s": "4.6e+12", "log10_rate_constant_per_s": {"rev-vdW-DF2": [2.0, 3.9, 5.2], "r²SCAN+rVV10": [1.7, 3.6, 5.0], "optB88-vdW": [2.0, 3.9, 5.2], "RPBE": [2.0, 3.9, 5.2], "range": [0.3, 0.3, 0.2], "range_without_RPBE": [0.3, 0.3, 0.2]}}, "backward": {"rev-vdW-DF2_zero_point_change_to_the_top_eV": -0.02, "rev-vdW-DF2_prefactor_over_the_top_at_300_°C_per_s": "2.3e+12", "log10_rate_constant_per_s": {"rev-vdW-DF2": [1.2, 3.2, 4.5], "r²SCAN+rVV10": [0.5, 2.6, 4.0], "optB88-vdW": [1.1, 3.1, 4.5], "RPBE": [0.1, 2.2, 3.7], "range": [1.1, 1.0, 0.8], "range_without_RPBE": [0.7, 0.6, 0.5]}}}, "in_rev-vdW-DF2": {"apart": {"Ir(chd)*": "Ir to 5 Ir; C to 1 Ir (×2)", "Ir*": "Ir to 5 Ir", "chd*": "C to 1 Ir (×4)"}, "along_the_path": {"before": {"eV_against_the_top_on_the_structures_mesh": -0.65, "parting_Ir1–C6_Å": 2.41, "bonded": "Ir to 5 Ir; C to 1 Ir (×4)"}, "top": {"eV_against_the_top_on_the_structures_mesh": 0.0, "parting_Ir1–C6_Å": 2.93, "bonded": "Ir to 5 Ir; C to 1 Ir (×4)"}, "after": {"eV_against_the_top_on_the_structures_mesh": -0.09, "parting_Ir1–C6_Å": 3.13, "bonded": "Ir to 5 Ir; C to 1 Ir (×4)"}}, "at_the_top": {"bonds_to_the_slab_Å": {"Ir1–Ir(s)": [2.52, 2.58, 2.6, 2.63, 2.66], "C2–Ir(s)": [2.44], "C4–Ir(s)": [2.16], "C6–Ir(s)": [2.2], "C14–Ir(s)": [2.12]}, "own_bonds_Å": {"C2–C4": 1.46, "C4–C6": 1.44, "C6–C8": 1.52, "C8–C11": 1.53, "C2–C14": 1.47, "C11–C14": 1.52}, "bader_charge_e": -0.12, "bader_charges_e": {"Ir1": -0.05, "C2": -0.1, "C4": -0.08, "C6": -0.11, "C8": 0.05, "C11": 0.06, "C14": -0.1}, "work_function_eV": {"clean": 5.53, "with_it": 4.5}, "d_band_centre_of_the_bonded_atoms_when_clean_eV": -2.1, "largest_move_of_a_slab_atom_Å": 0.17, "wavenumbers_cm-1": "96i 93 103 104 118 151 190 213 310 364 430 485 523 542 693 747 807 831 873 889 899 938 984 1024 1044 1080 1130 1164 1190 1270 1286 1317 1334 1349 1381 1424 1428 2879 2924 2952 2979 2983 2987 2996 3055", "structure_Å": "Ir1 0.00 0.00 0.72; C2 -4.79 -1.02 1.73; H3 -5.57 -1.80 1.83; C4 -3.40 -1.42 1.99; H5 -3.21 -2.48 2.17; C6 -2.41 -0.44 2.33; H7 -1.50 -0.86 2.79; C8 -2.78 0.96 2.79; H9 -2.21 1.19 3.70; H10 -2.48 1.72 2.04; C11 -4.28 1.07 3.08; H12 -4.50 0.60 4.06; H13 -4.58 2.13 3.16; C14 -5.14 0.37 2.03; H15 -6.22 0.51 2.22; Ir(s) -1.08 1.05 -1.38; Ir(s) 1.11 -0.74 -1.42; Ir(s) 1.38 1.84 -0.62; Ir(s) -0.33 -2.49 0.03; Ir(s) -2.45 -0.79 0.15; Ir(s) -4.95 -1.59 -0.64; Ir(s) -4.69 0.98 0.05"}}, "run_times": ["a search for a fragment's poses with the learned potential PET-MAD (87 atoms): 789 s on 16 vCPUs (Intel Xeon).", "a search for a step's saddles with the learned potential PET-MAD, 3 runs (87 atoms): 1,112 to 4,125 s each on 16 vCPUs (AMD EPYC, Intel Xeon).", "rev-vdW-DF2 search for a saddle and its ends in our DFT code, with the learned potential PET-MAD choosing the steps, 3 runs (87 atoms): 1,916 to 3,234 s each on 16 vCPUs (Intel Xeon).", "rev-vdW-DF2 relaxation of a slab in our DFT code (72 atoms): 37 s on 16 vCPUs (AMD EPYC).", "rev-vdW-DF2 single point on a slab in our DFT code, with a search for lower electronic states, 3 runs (72 to 87 atoms): 23 to 996 s each on 16 vCPUs (AMD EPYC, Intel Xeon).", "r²SCAN+rVV10 single point on a slab in our DFT code, with a search for lower electronic states, 2 runs (72 to 87 atoms): 120 to 209 s each on 16 vCPUs (AMD EPYC).", "optB88-vdW single point on a slab in our DFT code, with a search for lower electronic states, 2 runs (72 to 87 atoms): 48 to 110 s each on 16 vCPUs (AMD EPYC).", "RPBE single point on a slab in our DFT code, with a search for lower electronic states, 2 runs (72 to 87 atoms): 37 to 67 s each on 16 vCPUs (AMD EPYC).", "searches for saddles and their ends with a learned potential, and not DFT (87 atoms): 24 s on one shared H100.", "rev-vdW-DF2 force constants of an adsorbate by finite differences in our DFT code, 3 runs (87 atoms): 525 to 1,079 s each on 16 vCPUs (AMD EPYC, Intel Xeon)."]}